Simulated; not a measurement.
{"formula": "MgCd3Te4", "space_group": "P-43m", "property": "point defect", "of": {"defect": "interstitial Cd"}, "method": {"name": "HSE06 supercell at one k-point, with the atoms held where r²SCAN+rVV10 left them after a search in PBEsol, and corrected for its size", "program": "VASP 6.6.1, with our DFT code for the band gap and the permittivities, and pydefect 0.10.1 for the correction", "known_error": "This sort of defect wasn't checked systematically, but donors' levels deeper than 0.1 eV were 0.3 eV from measured ones on average, and anion vacancies' 0.5 eV."}, "notes": ["Charges from +2 to 0 were calculated, in a supercell of 48 atoms whose images lie 11.3 Å apart. There, at one mean-value k-point, away from Γ, VASP relaxed six defect structures with PBEsol, and then, with r²SCAN+rVV10, the best at each charge that the defect held. A relaxation stops, often at its first step in the second functional, once it is predicted to gain under 4 meV more in the first or 8 meV in the second, and that gain is counted. One that runs out of steps may have up to 50 meV left. The size correction (after Kumagai and Oba) uses a static permittivity of 9.5.", "Each charge's spin was chosen in PBEsol, at a k-point that splits degenerate levels, so a higher one may be the true one. Only its likeliest places were calculated, so a lower one may have been missed. Only the nearest neighbours are listed, so longer bonds may be left out.", "The remaining notes are on the crystal's structure and ground state.", "The gap in r²SCAN+rVV10 is typically 20 to 30% too narrow, by our tests.", "With spin–orbit coupling a gap in r²SCAN+rVV10 is usually too narrow, so it needn't be nearer the real one than the gap without."], "caution": "Some of these results are doubtful; see the notes after them.", "values": {"host_band_gap_eV": 2.0, "stable_charges": [2, 1, 0], "further_charges_may_be_stable": true, "transition_levels": [{"charges": "+2/+1", "above_valence_band_eV": 1.58, "below_conduction_band_eV": 0.42}, {"charges": "+1/0", "above_valence_band_eV": 1.76, "below_conduction_band_eV": 0.23}]}, "structure": {"cell": {"a": 6.496}, "sites": [["Mg", "1a", 0, 0, 0], ["Cd", "3c", 0, 0.5, 0.5], ["Te", "4e", 0.2472, 0.2472, 0.2472]], "relaxed_in": "r²SCAN+rVV10", "starting_structure": "an ordered model of a disordered alloy, made by putting other elements into a structure from the Materials Project or the Crystallography Open Database and relaxing it with the learned potential PET-OMat"}, "ground_state": {"method": "r²SCAN+rVV10", "program": "our DFT code", "energy_above_hull_meV_per_atom": 2, "magnetic_order": "none"}, "repeats": [{"of": "the study of a defect in HSE06", "report": ["Our DFT code repeated one HSE06 run for each charge that counts, on the structure that was picked from VASP's runs, with its own PAW files. Counting from the valence-band top, it has (+2/+1) at 1.59 eV (1.58 eV); (+1/0) at 1.77 eV (1.76 eV). VASP's values are in brackets. The gap, the step from the supercell's k-point to the true valence-band top and the permittivity weren't repeated. Our DFT code's orbitals weren't examined, so VASP's runs decide which states count.", "VASP finds no acceptor level, and the states that our DFT code repeated give none."], "run_times": {"this_calculation": ["Our DFT code, HSE06 single point, 4 runs (1 k-point): from 93 s (49 atoms, charged cell) to 3.2 min (49 atoms, spin-polarised, charged cell) on 16 vCPUs, summing to 8.0 min.", "pydefect, finite-size charge corrections, 2 runs: 3 s each on 4 vCPUs (AMD EPYC).", "Our DFT code, r²SCAN+rVV10 single point with band energies (8 atoms, 5×5×5 k-mesh, bands at 26 k-points): 10 s on 4 vCPUs (AMD EPYC).", "Together these used 2.1 vCPU-hours."]}}], "notes_on_the_results": {"notes": ["VASP then ran HSE06 on three of the defect's structures and on the perfect cell, with the atoms held. Those are the states that were stable in r²SCAN or might become so, and the hybrid hasn't tested any other charge. The valence-band top is the perfect cell's highest level, moved by r²SCAN's step from its k-point to the true top, and the gap of 2.0 eV is HSE06's by our DFT code. These values leave out spin–orbit coupling, which narrows the ground state's gap by 0.26 eV.", "As the Fermi level rises through the gap, the defect's charge goes from +2 to +1, then 0. (+2/+1) lies 1.58 eV above the valence-band top and 0.42 eV below the conduction-band bottom. (+1/0) lies 1.76 eV above the valence-band top and 0.23 eV below the conduction-band bottom. No negative state was found to be stable in the gap.", "Counting from the valence-band top, the study from r²SCAN+rVV10's energies, in the same gap, has (+2/+1) at 1.47 eV; (+1/0) at 1.65 eV.", "At a charge of +2, it has 4 Te at 2.85 Å, 4 Cd at 3.37 Å and 2 Mg at 3.38 Å. At a charge of +1, with one unpaired electron and 37% of the atoms' spin on one Cd, it has 4 Te at 2.94 Å, 2 Mg at 3.29 Å and 4 Cd at 3.31 Å. At a charge of 0, it has 4 Te at 3.07 Å, 2 Mg at 3.14 Å and 4 Cd at 3.20 to 3.27 Å.", "No run was made at a negative charge, since the search stops where PBEsol shows no level of the defect's own for more electrons, so such a state isn't ruled out.", "The charge +1 is stable by only 0.09 eV, which is within this method's error, so it may not be stable at all."]}, "run_times": {"this_property": ["Our DFT code, r²SCAN single point, 2 runs (8 atoms): 6 s (32 k-points) and 10 s (128 k-points) on 4 vCPUs (AMD EPYC).", "Our DFT code, r²SCAN single point with band energies, 3 runs (8 atoms): from 8 s (32 k-points, bands at 8 k-points) to 9 s (32 k-points, bands at 19 k-points) on 4 vCPUs (AMD EPYC), summing to 25 s.", "Our DFT code, HSE06 single point with band energies (8 atoms, 32 k-points, bands at 1 k-point): 18 s on 16 vCPUs (AMD EPYC).", "Our DFT code, r²SCAN DFPT Γ-point phonons, permittivity and Born charges with their ground state (8 atoms, 54 k-points, 54-point k-mesh for the density and further k-points of its own for the field's response): 40 s on 16 vCPUs (AMD EPYC).", "pydefect, finite-size charge corrections, 8 runs: 2 s each on 4 vCPUs, summing to 16 s.", "Its runs, timed or not, include those on the perfect crystal, and the semilocal search for the defect's structures."]}}